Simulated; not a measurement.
{"formula": "Ti4Mn2Zn3C3", "space_group": "C2/c", "property": "electric field gradients and quadrupole couplings", "method": {"name": "r²SCAN", "program": "dft", "known_error": "In our tests on 74 crystals, none a known magnet or with a U, 83 quadrupole couplings lay typically 10% from the measured ones, but small ones can be far off, and in four salts with nearly degenerate d orbitals Fe's Mössbauer splittings were mostly 1.6 to 3 times too large."}, "notes": ["The gradients are for atoms at rest. Vzz is the tensor's principal value of largest size. A coupling is the size of eQVzz/h, for the isotope's tabulated quadrupole moment Q (Stone, IAEA, INDC(NDS)-0833, 2021). A site's number counts its element's sites in the structure's order.", "The gradients are those of the magnetic state, whose order, uneven filling of the orbitals or slight distortion can give a site a gradient or an asymmetry that the structure's symmetry forbids. Where it makes a site's atoms differ, the largest is given. An NQR line leaves out the hyperfine field of that order, which would split it.", "The remaining notes are on the crystal's structure and ground state.", "r²SCAN can give a metal moments that are too large, or that the real one lacks, and can choose the wrong order."], "caution": "The crystal's structure or ground state is in some doubt; see the notes after the results.", "structure": {"cell": {"a": 9.015, "b": 5.179, "c": 13.544, "beta": 102.71}, "sites": [["Ti", "8f", 0.1124, 0.0843, 0.0883], ["Ti", "8f", 0.2213, 0.0829, 0.4116], ["Mn", "8f", 0.0553, 0.4174, 0.9185], ["Zn", "4e", 0, 0.8772, 0.25], ["Zn", "8f", 0.1465, 0.4376, 0.2505], ["C", "4c", 0.25, 0.25, 0], ["C", "8f", 0.0842, 0.2472, 0.4999]], "relaxed_in": "r²SCAN", "starting_structure": "a calculated one from the Open Quantum Materials Database"}, "values": {"sites": {"Ti1": {"Vzz_1e21_V_per_m2": 2.23, "asymmetry": 0.14, "isotope": "49Ti", "quadrupole_coupling_size_MHz": 13.3, "highest_NQR_line_MHz": 2.85}, "Ti2": {"Vzz_1e21_V_per_m2": 2.21, "asymmetry": 0.17, "isotope": "49Ti", "quadrupole_coupling_size_MHz": 13.2, "highest_NQR_line_MHz": 2.82}, "Mn": {"Vzz_1e21_V_per_m2": 0.69, "asymmetry": 0.21, "Vzz_axis": "at 57° to its shortest bond (to C)", "isotope": "55Mn", "quadrupole_coupling_size_MHz": 5.54, "highest_NQR_line_MHz": 1.65}, "Zn1": {"Vzz_1e21_V_per_m2": -7.29, "asymmetry": 0.68, "isotope": "67Zn", "quadrupole_coupling_size_MHz": 21.5, "highest_NQR_line_MHz": 6.0}, "Zn2": {"Vzz_1e21_V_per_m2": -7.23, "asymmetry": 0.69, "isotope": "67Zn", "quadrupole_coupling_size_MHz": 21.3, "highest_NQR_line_MHz": 5.94}, "C1": {"Vzz_1e21_V_per_m2": 1.39, "asymmetry": 0.06}, "C2": {"Vzz_1e21_V_per_m2": -0.65, "asymmetry": 0.07}}}, "ground_state": {"method": "r²SCAN", "program": "dft", "energy_above_hull_meV_per_atom": 148, "magnetic_order": "ferromagnetic", "kind_of_order_is_decided_in_this_method": false}, "notes_on_the_results": {"notes": ["By Löwdin's projections, Mn's d orbitals hold 5.68 electrons, and dxy + dx²−y² − (dxz + dyz)/2 − dz² is −0.03, with z along the axis of Vzz. These counts move charge from anions to cations, so they compare only between sites with like neighbours, and to about 0.03 electron. A positive imbalance makes Vzz more positive, but uneven p orbitals, which aren't counted, often outweigh it.", "At Ti1, Ti2, Zn1, Zn2, C1 and C2, a coarser mesh of k-points may change the gradient by up to a quarter, or by 0.04 × 10²¹ V/m² where it is small.", "The remaining notes are on the crystal's structure and ground state.", "The magnetic order is undecided, since the lowest states are too close to rank with confidence."]}, "run_times": {"this_property": ["r²SCAN single point with electric field gradients, 2 runs (24 atoms, spin-polarised): 2.5 min (300 k-points) and 3.9 min (576 k-points) on 16 vCPUs (Intel Xeon).", "r²SCAN single point (24 atoms, 300 k-points, spin-polarised): 2.1 min on 16 vCPUs (Intel Xeon).", "Together these used 2.3 vCPU-hours."]}}